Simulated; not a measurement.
{"formula": "Rb2PtCl6", "space_group": "Fm-3m", "property": "point defect", "of": {"defect": "interstitial Cl"}, "method": {"name": "HSE06 supercell at one k-point, with the atoms held where r²SCAN+rVV10 left them after a search in PBEsol, and corrected for its size", "program": "VASP 6.6.1, with our DFT code for the band gap and the permittivities, and pydefect 0.10.1 for the correction"}, "notes": ["Charges from +1 to −1 were calculated, in a supercell of 54 atoms whose images lie 12.0 Å apart. There, at one mean-value k-point, away from Γ, VASP relaxed nine defect structures with PBEsol, and then, with r²SCAN+rVV10, the best at each charge that the defect held. A relaxation stops, often at its first step in the second functional, once it is predicted to gain under 4 meV more in the first or 8 meV in the second, and that gain is counted. One that runs out of steps may have up to 50 meV left. The size correction (after Kumagai and Oba) uses a static permittivity of 5.4.", "Only its likeliest places were calculated, so a lower one may have been missed. Only the nearest neighbours are listed, so longer bonds may be left out.", "In such a compound of Pt, HSE06's gap may be too wide as well as too narrow, and the levels' depths err with it.", "The remaining notes are on the crystal's structure and ground state.", "In our tests on compounds of Rh, Ir, Pd, Pt or Au with oxygen or a halogen, the gap in r²SCAN+rVV10 was typically 30 to 50% narrower than HSE06's, which may itself be too wide.", "With spin–orbit coupling a gap in r²SCAN+rVV10 is usually too narrow, so it needn't be nearer the real one than the gap without."], "structure": {"cell": {"a": 9.824}, "sites": [["Rb", "8c", 0.25, 0.25, 0.25], ["Pt", "4a", 0, 0, 0], ["Cl", "24e", 0.2374, 0, 0]], "relaxed_in": "r²SCAN+rVV10", "starting_structure": "a measured one from the Crystallography Open Database"}, "values": {"host_band_gap_eV": 3.15, "stable_charges": [1, -1], "transition_levels": [{"charges": "+1/-1", "above_valence_band_eV": 1.76, "below_conduction_band_eV": 1.39}]}, "ground_state": {"method": "r²SCAN+rVV10", "program": "our DFT code", "energy_above_hull_meV_per_atom": 0, "magnetic_order": "none"}, "notes_on_the_results": {"notes": ["VASP then ran HSE06 on three of the defect's structures and on the perfect cell, with the atoms held. Those are the states that were stable in r²SCAN or might become so, and the hybrid hasn't tested any other charge. The valence-band top is the perfect cell's highest level, moved by r²SCAN's step from its k-point to the true top, and the gap of 3.2 eV is HSE06's by our DFT code. These values leave out spin–orbit coupling, which narrows the ground state's gap by 0.14 eV.", "As the Fermi level rises through the gap, the defect's charge goes from +1 to −1. (+1/−1) lies 1.76 eV above the valence-band top and 1.39 eV below the conduction-band bottom. It takes more than one electron at once (negative U), and there the charge 0 lies 0.23 eV higher.", "Counting from the valence-band top, the study from r²SCAN+rVV10's energies, in the same gap, has (+1/−1) at 1.64 eV.", "At a charge of −1, it has 6 Cl at 2.74 Å. At a charge of +1, it has 2 Cl at 2.23 to 2.27 Å."], "on_the_method": {"known_error": "This sort of defect wasn't checked systematically, but donors' levels deeper than 0.1 eV were 0.3 eV from measured ones on average, and anion vacancies' 0.5 eV."}}, "run_times": {"this_property": ["Our DFT code, r²SCAN single point, 2 runs (9 atoms): 5 s (4×4×4 k-mesh) and 9 s (6×6×6 k-mesh) on 4 vCPUs (AMD EPYC).", "Our DFT code, r²SCAN single point with band energies, 2 runs (9 atoms, 4×4×4 k-mesh): 6 s (bands at 3 k-points) and 9 s (bands at 20 k-points) on 4 vCPUs (AMD EPYC).", "Our DFT code, HSE06 single point (9 atoms, 4×4×4 k-mesh): 18 s on 16 vCPUs (AMD EPYC).", "Our DFT code, r²SCAN single point with band energies (9 atoms, 5×5×5 k-mesh, bands at 4 k-points): 9 s on 4 vCPUs (AMD EPYC).", "Our DFT code, r²SCAN DFPT Γ-point phonons, permittivity and Born charges with their ground state (9 atoms, 4×4×4 k-mesh, further k-points of its own for the field's response): 18 s on 16 vCPUs (AMD EPYC).", "pydefect, finite-size charge corrections, 11 runs: 2 to 4 s each on 4 vCPUs, summing to 27 s.", "Its runs, timed or not, include those on the perfect crystal, and the semilocal search for the defect's structures."]}}